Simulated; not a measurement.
{"formula": "Pd5CuAs", "space_group": "P4/mmm", "property": "plasma frequency and Fermi velocity", "method": {"name": "r²SCAN", "program": "The DFT code and BoltzTraP2 26.3.1", "known_error": "In our tests on 28 metals, its plasma frequencies missed the measured ones by 13% in the median and were mostly too high, most of all in the magnets Fe and FeSn, at 1.7 and 2.6 times the measured."}, "notes": ["BoltzTraP2 interpolated the bands from 192 irreducible k-points. The sums over the Fermi surface are at 300 K, without spin–orbit coupling. The plasma frequency is Drude's, unscreened. All electrons are taken to have one mean free path λ, which isn't calculated. Correlations that make electrons heavier are left out."], "structure": {"cell": {"a": 3.952, "c": 6.81}, "sites": [["Pd", "1a", 0, 0, 0], ["Pd", "4i", 0, 0.5, 0.279], ["Cu", "1c", 0.5, 0.5, 0], ["As", "1b", 0, 0, 0.5]], "relaxed_in": "r²SCAN", "starting_structure": "a calculated one from the Alexandria database"}, "values": {"plasma_frequency_eV": 5.25, "rms_fermi_velocity_1e5_m_per_s": 6.32, "resistivity_times_mean_free_path_1e-16_ohm_m2": 11.8, "lowest_plasma_frequency_eV": 5.02, "highest_plasma_frequency_eV": 5.69, "resistivity_times_mean_free_path_along_best_axis_1e-16_ohm_m2": 9.77, "resistivity_times_mean_free_path_along_worst_axis_1e-16_ohm_m2": 13.1}, "ground_state": {"method": "r²SCAN", "program": "dft", "energy_above_hull_meV_per_atom": 13, "magnetic_order": "none"}, "notes_on_the_results": {"notes": ["The plasma frequency is 5.02 eV in the ab plane and 5.69 along c, with a root mean square of 5.25. On their own k-mesh, these sums have 0.40 states per eV and atom at the Fermi level.", "The resistivity times λ is 13.1 × 10⁻¹⁶ Ω m² in the ab plane and 9.77 along c, with a harmonic mean of 11.8."]}, "run_times": {"this_property": ["r²SCAN single point with band energies, 2 runs (7 atoms, 392 k-points): 15 s (bands at 84 k-points) and 16 s (bands at 192 k-points) on 4 vCPUs (AMD EPYC).", "r²SCAN single point with band energies (7 atoms, 392 k-points, bands at 320 k-points): 11 s on 16 vCPUs (AMD EPYC).", "BoltzTraP2, band interpolation and Boltzmann transport, 2 runs (7 atoms, 6 bands): 11 s (192 irreducible k-points) and 15 s (84 irreducible k-points) on 4 vCPUs (Intel Xeon).", "Together these used 6.7 vCPU-minutes."]}}